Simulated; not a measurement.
{"formula": "SrMg4Zn", "space_group": "Pmma", "property": "orbital make-up of the electronic states", "method": {"name": "r²SCAN, with Löwdin's projections of the states", "program": "our DFT code", "known_error": "In our tests on 61 crystals, our DFT code and VASP agreed within 0.05 eV on a centre and 1 point on a share nine times in ten, but another choice of orbitals often changes a share by 10 to 60% of itself, and typically moves a centre by 0.1 eV, or by 0.3 for an early metal's d and 0.7 for a metal's p."}, "notes": ["Our DFT code projects the states on free atoms' orbitals, made orthogonal by Löwdin's method, and our own script averages over energy, so counts and shares are approximate.", "A shell's centre is the mean energy of the middle 80% of its filled states, over all its element's atoms, and its marks are the means around their 10% and 90% points. Its count includes its share of the bonds, so a formally empty shell has one too.", "In our tests against measurement (in arXiv:1505.05245 and arXiv:2007.11150), r²SCAN put the d states of Zn and Cd 1.6 to 3.2 eV too high.", "Energies are from the Fermi level, and states are counted down to −17 eV. A shell may have gaps between its marks, so its centre is a mean and needn't be a level. Weight in a distant band can pull a mark far out, and the centre too.", "Densities of states are of both spins, and are converged to about 5%, except beside narrow peaks and in dips. Those at the Fermi level are averaged over about 0.1 eV, so beside a steep edge they take in its tail.", "The empty d shell of Sr is projected on for the shares, and not for the counts.", "The d shell of Sr is wide enough to take in part of the neighbours' states, so its weight at the Fermi level can be too high."], "caution": "Some of these results are doubtful; see the notes after them.", "structure": {"cell": {"a": 8.568, "b": 4.479, "c": 7.977}, "sites": [["Sr", "2e", 0.25, 0, 0.3949], ["Mg", "2a", 0, 0, 0], ["Mg", "2f", 0.25, 0.5, 0.0422], ["Mg", "4j", 0.0643, 0.5, 0.706], ["Zn", "2e", 0.25, 0, 0.7969]], "relaxed_in": "r²SCAN", "starting_structure": "a calculated one from the Alexandria database"}, "values": {"filled_shells": {"Zn 3d": {"electrons_per_atom": 10.0, "centre_eV": -7.45, "lower_mark_eV": -7.5, "upper_mark_eV": -7.4}}, "states_at_the_fermi_level_per_eV_per_atom": 0.45, "mean_states_per_eV_per_atom_in_ranges_from_the_fermi_level": {"−1.5 to 0 eV": 0.48, "−0.3 to 0 eV": 0.48, "0 to 0.3 eV": 0.44, "0 to 1.5 eV": 0.41}, "shares_at_the_fermi_level_percent": {"Sr 4d": 33, "the rest": 67}, "states_at_the_fermi_level_per_eV_per_atom_of_its_element": {"Sr 4d": 0.88, "Zn 3d": 0.004}}, "ground_state": {"method": "r²SCAN", "program": "our DFT code", "energy_above_hull_meV_per_atom": 9, "magnetic_order": "none"}, "notes_on_the_results": {"notes": ["Within 1.5 eV of the Fermi level the density of states, per eV and atom and averaged over about 0.1 eV, is highest (0.61) at the upper end of that range. Within 1.5 eV of the Fermi level it is lowest (0.30) at +0.85 eV.", "The rest of the states lies in shells that aren't named, such as most elements' outer s, or in no orbital, as between the atoms. At the Fermi level it is so large that the named shells are a poor description. Most metals' empty p shells aren't projected on, so their neighbours' counts and shares take in part of that weight."]}, "run_times": {"this_property": ["Our DFT code, r²SCAN single point with density of states, 2 runs (12 atoms, 160 k-points, 1,080-point k-mesh for the density of states): 32 to 33 s each on 16 vCPUs (AMD EPYC).", "Of these, the runs added for the analysis of the shells (methods run: r²SCAN) used 8.5 vCPU-minutes.", "Of these, the runs added for the analysis of the Fermi level (methods run: r²SCAN) used 8.8 vCPU-minutes.", "A calculation may also rest on runs that weren't added for it."]}}